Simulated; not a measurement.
{"film": "amorphous In–Ga–Zn oxide (In:Ga:Zn = 2:1:2)", "defect": "one F in place of an O", "series": "F atoms in place of O in amorphous In–Ga–Zn oxide (In:Ga:Zn = 2:1:2), from site to site", "method": "Plane-wave PAW DFT in our DFT code, at the one k-point (¼, ¼, ¼) and at the film's own fixed lattice. r²SCAN found the structures, with the middle of a smooth cutoff at 330 eV in the searches and then at 540 eV. HSE06, DD-PBE0 and HISS are single points at those structures, at 510 eV. DD-PBE0 has 1/ε∞ = 0.265 of exact exchange, by the film's calculated ε∞, and HISS is a double range-separated hybrid. An even number of electrons was relaxed without spin, and then tested for a lower magnetic state in r²SCAN, but not in the hybrids. \"HSE06, relaxed\" is no single point, but has each structure converged again in HSE06. At each charge DFT relaxed starting structures about the site. Where a first round of those gave a form of the wanted sort, with an even number of electrons, a learned potential proposed more. The lowest form of that sort was taken, which needn't be the lowest in the cell. Where hops were searched, it then settled, step by step, into any lower minimum that it reaches with its charge kept, either over less than 0.2 eV or, if that minimum is no hop away, by a way no higher than its lowest hop. The film wasn't annealed about it. At +1 it's the ion F⁻ at the chosen O's site, or within 2.5 Å of it. At −1, r²SCAN searched for a form that traps two further electrons on metals, of which one lies within 4.2 Å of that site or of the ion. Where there is none, or the level (+1/−1) lies over the conduction edge, it's a shallow donor as far as this search shows, and any such trap is at most metastable. Its starts had the ion at or beside its site, so that form and level are for an ion that has had no time to diffuse away. Parting into a neutral vacancy and a distant ion is often lower, and is estimated apart, where both were calculated. That adds the vacancy's formation energy to that of the added ion that is its cell's lowest in r²SCAN, with no interaction or barrier. Charge 0 wasn't searched, since all three traps of one electron that we tested gave it to the band in a larger cell. A formation energy has the Fermi level at the same method's conduction edge, counts F from ½F₂ and O from ½O₂ at rest, and has Kumagai and Oba's correction for a charge's images. A level (q/q′) is the Fermi level at which those charges' lowest forms tie. Unless they say otherwise, levels are counted from the same method's conduction edge in the perfect cell, with its atoms at rest, so a positive one is in the band. The valence edge is that cell's highest filled level, and a level under it means that the holes would rather be in the band. Two charges' forms may lie at different places, and what is calculated from both then includes the energy of that move. The edges are from a 2×2×2 mesh through Γ. Electrons that spread over more than a quarter of the atoms are the band's, and give no value. Atoms' charges and spins, lengths and harmonic wavenumbers are r²SCAN's, the last with all but the defect's own atoms held. A free energy adds the ideal gases, those atoms' modes and an O₂'s spin states, less the chosen O's three modes for each O of the film that those atoms include or replace, and no other change in the film's vibrations or edges. To see whether the glass itself had relaxed, each of r²SCAN's forms was undone and relaxed, which can miss a gain. A form one hop away wasn't, and may include one. It's the end of a hop that was recorded, and others may end lower. In, Ga and Zn count as bonded to O, F or N within 2.65, 2.35 and 2.5 Å, and to Cl within 0.35 more. Two anions are bonded within 2.1 Å, or 2.3 with Cl. A metal's count of O leaves out an added O₂. Its bond to O is broken or made if it passes that length by 0.15 Å on both sides. Coordinates are in Å from the middle of the defect's anions, or from the O that has most of a lone hole, as are a form's distances to the chosen site and to other forms. The film's change leaves out any atom that is added or taken out, with its bonds.", "film's_making": "The film is modelled by 7 cubic, periodic and stoichiometric cells of 161 atoms, with no surface and no hydrogen of their own. A learned potential cooled each from a melt, at 10 K/ps from 1,900 to 700 K, at no pressure. 1 more of this film's cells was dropped for beginning to crystallise. r²SCAN relaxed the cells to zero pressure, though a cube keeps a shear stress of about 1 GPa, and aged them: it put a vacancy (neutral, and +2) or a proton at each O, or a hydride beside each metal atom, relaxed, undid that and relaxed again, and kept any form that was over 0.04 eV lower with no O–O or metal–metal bond. A wider search can still find lower ones. A sputtered or ALD film isn't made so, and its structure may differ.", "known_errors": "At 30 sites of ten such defects in three compositions, r²SCAN's search was repeated with up to twice the starts and other random shakes. Of their 55 forms, 51 kept their energy within 0.05 eV. The other four differed by 0.3 to 0.5 eV (20 to 35% of r²SCAN's mean gap), two each way, so a search can miss a lower form. The two that fell were among the five traps beside F or Cl, so the level (+1/−1) may well be too high, there by 0.15 eV. In cells four times as large, relaxed again in r²SCAN at the lower cutoff and with no new search, 55 formation energies moved by 0.13 eV, and 39 levels by 0.12 (root mean squares; both about 9% of that gap). Those of charged added O, of two holes and of two trapped electrons moved by up to 0.5. At the same structures, 16 r²SCAN levels differed in VASP by 0.04 eV, and 47 formation energies by 0.08 (root mean squares; 3 and 6% of that gap). From each method's conduction edge, 27 two-electron levels of added O, and of N, F or Cl in an O's place, lay on average 0.60 eV higher in r²SCAN than in the RPA with G₀W₀'s edge, and 0.42 higher in HSE06 (20 and 14% of G₀W₀'s gap). DD-PBE0's and HISS's differed from the RPA's by 2 and 4% of it (root mean squares).", "lab_check": "No energy or level of this defect in an amorphous film was compared with a measurement, so those and their trends with composition are unchecked. In crystals, the enthalpies of making ZnF₂ and GaF₃ from their metals' oxides and F₂, with O₂ given off, were compared with measured ones, at 298 K and with r²SCAN's harmonic modes. HSE06's were 2.5% off (0.05 eV for each F; a root mean square), within our bar of 0.2 eV, r²SCAN's and DD-PBE0's 3%, and HISS's 6%. In crystalline In₂O₃ and ZnO, r²SCAN's search found no form that traps further electrons. That agrees with measured films of In₂O₃ and (Mg,Zn)O, in which F is a shallow donor, though most of their F gives no carrier. HSE06's gap of amorphous InGaZnO₄ is 21% under measured ones, and DD-PBE0's and HISS's are 8 to 9% over.", "cell": {"atoms": "In28 Ga14 Zn28 O91", "side_Å": 12.82, "film's_density_g/cm³": 6.03}, "site": "cell 6, site 87 (In3Zn), an O that was chosen at random, apart from its cell's others", "that_O_in_the_perfect_film": {"its_metals_(and_how_many_O_each_has)": "Zn at 2.01 Å (4 O), In at 2.08 Å (5 O), In at 2.19 Å (6 O), In at 2.24 Å (6 O)", "Bader_charge_e": -1.29, "electron's_potential_energy_over_the_mean_at_O_eV": -0.4, "atoms_within_3.5_Å_of_it_xyz": "O 0.00 0.00 0.00; Zn -0.47 1.63 1.08; In 1.47 0.08 -1.47; In -2.13 -0.19 -0.48; In 0.07 -1.84 1.28; O 2.15 -1.13 1.40; O -2.06 -1.57 1.13; O -2.34 1.82 0.35; O -1.94 -1.82 -1.84; O 1.13 2.06 -2.24; O -1.97 1.14 -2.42; O -1.31 1.24 2.82; O 0.56 -0.63 -3.28; O 0.75 3.12 1.25; O -0.29 -1.15 3.28"}, "cell's_gap_eV": {"r²SCAN": 1.3, "HSE06": 2.38, "DD-PBE0": 3.22, "HISS": 3.32, "HSE06, relaxed": 2.44}, "calculated_static_permittivity_in_the_correction": 13.2, "charges": [{"charge": "+1", "starting_structures": "26", "it_is": "a fluoride ion", "its_anions": [{"atom": "F", "its_metals_(and_how_many_O_each_has)": "In at 2.15 Å (4 O), Zn at 2.21 Å (3 O), In at 2.32 Å (5 O), In at 2.58 Å (5 O)", "Bader_charge_e": -0.81}], "from_the_chosen_site_Å": 0.17, "film's_change": {"furthest_move": "O by 0.57 Å", "move_over_0.5_Å": "1 O", "bonds_made": "1 In–O"}, "atoms_within_3.5_Å_xyz": "F 0.00 0.00 0.00; In 1.52 -0.06 -1.52; Zn -0.67 1.68 1.26; In -2.27 -0.29 -0.43; In -0.01 -2.13 1.46; O 1.98 -1.26 1.48; O -2.02 -1.61 1.18; O -2.45 1.65 0.44; O 1.04 1.90 -2.19; O -1.92 -1.91 -1.73; O -2.04 0.98 -2.32; O 0.70 2.98 1.36; O 0.52 -0.82 -3.21; O 3.22 0.88 -0.65; O -1.45 1.06 2.93", "its_own_atoms'_wavenumbers_cm⁻¹": [363, 229, 192], "formation_energy_eV": {"r²SCAN": -0.77, "HSE06": -0.56, "DD-PBE0": -0.21, "HISS": -0.22, "HSE06, relaxed": -0.53}, "of_which_the_images'_correction_in_r²SCAN_eV": 0.1, "to_add_for_a_free_energy_eV": {"against": "1 bar of F₂ and 0.2 bar of O₂", "100 °C": -0.07, "250 °C": -0.11, "400 °C": -0.14}}, {"charge": "−1", "starting_structures": "46, of which 25 shared their charge with a band, or had no bond to hold it", "it_is": "a fluoride ion, with two electrons trapped near it", "its_anions": [{"atom": "F", "its_metals_(and_how_many_O_each_has)": "Zn at 2.19 Å (4 O), In at 2.21 Å (5 O), In at 2.23 Å (3 O)", "Bader_charge_e": -0.8}], "trapped_electrons": {"of_the_highest_filled_level": "In with 3 O has 20% (and gains 0.64 e), Zn with 3 O has 16% (and gains 0.37 e)", "closest_of_those_metals": "In–Zn at 2.73 Å, against 3.56 in the perfect film"}, "from_the_chosen_site_Å": 2.03, "film's_change": {"furthest_move": "O by 1.31 Å", "move_over_0.5_Å": "4 O and 1 In", "bonds_broken": "2 In–O, 1 Ga–O and 1 Zn–O", "bonds_made": "2 In–O and 2 Zn–O"}, "atoms_within_3.5_Å_xyz": "F 0.00 0.00 0.00; Zn -1.21 -1.44 -1.12; In -0.60 -0.50 2.06; In 0.37 2.18 -0.31; O -1.12 -2.21 0.76; O 2.44 -0.17 -1.12; Zn 1.16 -0.15 -2.50; O -2.56 -0.01 -1.09; O 1.27 0.67 2.41; O 0.34 1.70 -2.46; O 0.19 -1.93 -2.37; O -2.53 0.36 1.82; In -2.78 1.64 0.22", "its_own_atoms'_wavenumbers_cm⁻¹": [339, 274, 212], "trapped_electrons'_Kohn–Sham_level_from_the_conduction_edge_eV": {"r²SCAN": -0.61, "HSE06": -1.26, "DD-PBE0": -2.03, "HISS": -1.81, "HSE06, relaxed": -1.25}, "formation_energy_eV": {"r²SCAN": 0.8, "HSE06": 0.5, "DD-PBE0": 0.13, "HISS": 0.14, "HSE06, relaxed": 0.48}, "of_which_the_images'_correction_in_r²SCAN_eV": 0.08, "to_add_for_a_free_energy_eV": {"against": "1 bar of F₂ and 0.2 bar of O₂", "100 °C": -0.07}}], "between_the_charges'_forms_in_r²SCAN_Å": {"+1 and −1": 2.1}, "levels_from_the_conduction_edge_eV": {"(+1/−1)": {"r²SCAN": 0.78, "HSE06": 0.53, "DD-PBE0": 0.17, "HISS": 0.18, "HSE06, relaxed": 0.51}}, "stablest_of_these_charges_at_the_conduction_edge,_before_any_hop": {"r²SCAN": "+1", "HSE06": "+1", "DD-PBE0": "+1", "HISS": "+1", "HSE06, relaxed": "+1"}, "those_methods_agree_on_it": true, "formation_energy_of_this_site's_bare_vacancy,_before_any_settling_elsewhere,_by_charge_eV": {"+2": {"r²SCAN": 4.62, "HSE06": 4.77, "DD-PBE0": 5.52, "HISS": 5.76, "HSE06, relaxed": 4.82}, "0": {"r²SCAN": 3.79, "HSE06": 3.47, "DD-PBE0": 3.5, "HISS": 3.79, "HSE06, relaxed": 3.47}}, "energy_of_filling_it_from_½F₂,_with_electrons_at_the_conduction_edge_eV": {"from charge 0 to +1": {"r²SCAN": -4.56, "HSE06": -4.03, "DD-PBE0": -3.7, "HISS": -4.01, "HSE06, relaxed": -4.0}, "from charge +2 to +1": {"r²SCAN": -5.39, "HSE06": -5.34, "DD-PBE0": -5.73, "HISS": -5.98, "HSE06, relaxed": -5.35}}, "if_it_parts_into_that_vacancy_and_a_distant_ion": {"added_ions_compared_in_this_cell": 2, "formation_energy_of_the_lowest_at_−1_eV": {"r²SCAN": -3.02, "HSE06": -2.92, "DD-PBE0": -3.3, "HISS": -3.46, "HSE06, relaxed": -2.95}, "its_sum_with_the_neutral_vacancy's_eV": {"r²SCAN": 0.77, "HSE06": 0.54, "DD-PBE0": 0.19, "HISS": 0.34, "HSE06, relaxed": 0.51}, "that_sum_over_the_searched_form_at_−1_eV": {"r²SCAN": -0.02, "HSE06": 0.04, "DD-PBE0": 0.06, "HISS": 0.2, "HSE06, relaxed": 0.03}, "level_(+1/−1)_with_that_sum,_from_the_conduction_edge_eV": {"r²SCAN": 0.77, "HSE06": 0.55, "DD-PBE0": 0.2, "HISS": 0.28, "HSE06, relaxed": 0.52}}, "notes": ["At charge −1 the ion lies 2.0 Å from its site, so that form may be better seen as an added ion near a neutral vacancy.", "In r²SCAN, HSE06, DD-PBE0, HISS and relaxed HSE06 it's a shallow donor here, unless the ion can leave its site behind, and this form at −1 is at most metastable."], "note_on_the_runs": "A run of rough relaxations has up to four, with the time of all and the steps of the longest.", "run_times": ["rough r²SCAN relaxations of a search, in our DFT code, 31 runs (161 atoms): 80 to 2,807 s each on 4 vCPUs (AMD EPYC, Intel Xeon).", "relaxations with a learned potential, and not DFT (161 atoms): 5 s on one shared H100.", "r²SCAN relaxation and single point, in our DFT code, 3 runs (161 atoms): 256 to 257 s each on 8 vCPUs (AMD EPYC, Intel Xeon).", "single points in HSE06, DD-PBE0, HISS, with the search for lower states, in our DFT code, 2 runs (161 atoms): 48 to 54 s each on one H100.", "HSE06 relaxation and single point, in our DFT code, 2 runs (161 atoms): 22 to 62 s each on one H100.", "r²SCAN force constants by finite differences, in our DFT code, 3 runs (161 atoms): 188 to 405 s each on 8 vCPUs (AMD EPYC, Intel Xeon).", "the molecule F₂ in each method, with its modes, in our DFT code (2 atoms): 199 s on 8 vCPUs (AMD EPYC).", "the molecule O₂ in each method, in our DFT code (2 atoms): 48 s on one H200.", "rough r²SCAN relaxations of a search, in our DFT code (161 atoms): 39 s on 8 vCPUs (AMD EPYC).", "r²SCAN relaxation and single point, in our DFT code (161 atoms): 12 s on one H200.", "single points in HSE06, DD-PBE0, HISS, with the search for lower states, in our DFT code (161 atoms): 44 s on one H200.", "HSE06 relaxation and single point, in our DFT code (161 atoms): 20 s on one H200.", "single points in r²SCAN, HSE06, DD-PBE0, HISS, with the search for lower states, in our DFT code (161 atoms): 153 s on one H200.", "single points in HSE06, with the search for lower states, in our DFT code (161 atoms): 38 s on one H200."]}